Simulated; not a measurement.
{"formula": "Na3NpSb3Se8", "space_group": "R-3m", "property": "Mössbauer parameters", "of": {"nucleus": "237Np"}, "method": {"name": "r²SCAN+rVV10", "program": "dft", "known_error": "In our tests its isomer shifts missed 6 measured ones by 6 mm/s on average, of a range of 92."}, "notes": ["The parameters are for atoms at rest. They are calculated with harder PAW data than usual. Velocities are for the γ ray of 59.54 keV. The coupling is eQVzz, for the ground level's tabulated quadrupole moment Q of +3886 mb (Stone, IAEA, INDC(NDS)-0833, 2021).", "The isomer shift is against NpAl₂, from the density at the nucleus by a straight line that is fitted to the measured shifts of 6 sites. So few sites, of which only one is in a metal, make the known error itself unsure. The one of Np(VI) was missed by 16 mm/s when it was left out of the fit. We haven't compared this nucleus's calculated couplings with measured ones.", "Spin–orbit coupling is left out, which can move the gradients at and beside Np and Sb. In our tests it moved some heavy elements' by next to nothing, and Bi's in Bi₂Se₃ by over half.", "The gradients are those of the magnetic state, whose order, uneven filling of the orbitals or slight distortion can give a site a gradient or an asymmetry that the structure's symmetry forbids.", "The remaining notes are on the crystal's structure and ground state.", "A partly filled 5f shell has several states in r²SCAN, and a calculation can end in one that is up to 0.1 eV per atom above the lowest, with another gap and another ranking of the magnetic orders.", "The ground state's moments on neptunium are the spins alone, without the orbital moments that spin–orbit coupling brings. The real moments on neptunium, and their order, may be quite different, or they may vanish.", "r²SCAN puts the filled 5f levels of neptunium too high and the empty ones too low, so the real gap may be much wider than r²SCAN's.", "The ground state leaves out spin–orbit coupling, which may narrow its gap.", "r²SCAN+rVV10 can choose the wrong magnetic order, or give one to a crystal that really has none."], "values": {"sites": {"Np": {"isomer_shift_mm_per_s": -3, "quadrupole_coupling_mm_per_s": null}}}, "structure": {"cell": {"a": 8.235, "c": 20.756}, "sites": [["Na", "9d", 0.5, 0, 0.5], ["Np", "3a", 0, 0, 0], ["Sb", "9e", 0.5, 0, 0], ["Se", "6c", 0, 0, 0.2542], ["Se", "18h", 0.1643, 0.8357, 0.0765]], "relaxed_in": "r²SCAN+rVV10", "starting_structure": "a calculated one from the Alexandria database"}, "ground_state": {"method": "r²SCAN+rVV10", "program": "dft", "energy_above_hull_meV_per_atom": 36, "magnetic_order": "antiferromagnetic"}, "notes_on_the_results": {"notes": ["At Np the calculation gives a quadrupole coupling eQVzz of −6.23 mm/s, from Vzz = −3.18 along c and η = 0.02, with Vzz in 10²¹ V/m².", "No quadrupole coupling is given as a value, since the f shell may be partly filled, and this calculation can't be relied on for which of its orbitals are filled.", "No hyperfine field is given, since at Np it usually comes mostly from the 5f electrons' orbital moment, which needs spin–orbit coupling."]}, "run_times": {"this_property": ["r²SCAN+rVV10 single point with electric field gradients (30 atoms, 64 k-points, spin-polarised, 800 eV cutoff): 7.0 min on 32 vCPUs (Intel Xeon)."]}}